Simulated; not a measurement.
{"formula": "RaPb3Se4", "space_group": "Cmmm", "property": "electric field gradients and quadrupole couplings", "method": {"name": "r²SCAN+rVV10", "program": "dft", "known_error": "In our tests on 74 crystals, 83 quadrupole couplings of various elements lay typically 10% from the measured ones, and within 25% four times in five, though small ones can be far off."}, "notes": ["The gradients are for atoms at rest. Vzz is the tensor's principal value of largest size. A site's number counts its element's sites in the structure's order.", "Spin–orbit coupling is left out, which can move the gradients at and beside Pb. In our tests it moved some heavy elements' by next to nothing, and Bi's in Bi₂Se₃ by over half.", "We haven't compared a gradient at Ra, Pb1 and Pb2 with measurement, so the known error doesn't cover it.", "The remaining notes are on the crystal's structure and ground state.", "Nearly all the compounds of Ra from which the hull is built are copies of like elements' compounds, so a missing competing phase is likelier than usual.", "The ground state's two gaps alone don't show whether spin–orbit coupling has inverted the bands.", "Without spin–orbit coupling, the gap in r²SCAN+rVV10 of a compound of Pb, Bi or Po can be far wider than the real one, as it is in PbTe and Bi₂Te₃.", "With spin–orbit coupling a gap in r²SCAN+rVV10 is usually too narrow, unless the bands are inverted, so it needn't be nearer the real one than the gap without."], "caution": "Some of these results are doubtful; see the notes after them.", "values": {"sites": {"Ra": {"Vzz_1e21_V_per_m2": 5.01, "asymmetry": 0.84}, "Pb1": {"Vzz_1e21_V_per_m2": -1.17, "asymmetry": 0.52, "Vzz_axis": "along c"}, "Pb2": {"Vzz_1e21_V_per_m2": -1.83, "asymmetry": 0.16, "Vzz_axis": "at 16° to its shortest bond (to Se)"}, "Se1": {"Vzz_1e21_V_per_m2": 10.9, "asymmetry": 0.08}, "Se2": {"Vzz_1e21_V_per_m2": -10.9, "asymmetry": 0.01}}}, "structure": {"cell": {"a": 8.944, "b": 12.615, "c": 4.463}, "sites": [["Ra", "2a", 0, 0, 0], ["Pb", "2b", 0.5, 0, 0], ["Pb", "4f", 0.25, 0.25, 0.5], ["Se", "4h", 0.2654, 0, 0.5], ["Se", "4i", 0, 0.2576, 0]], "relaxed_in": "r²SCAN+rVV10", "starting_structure": "a guess, made by putting other elements into another crystal's structure, with its cell estimated from like compounds, by learned potentials and a fit to DFT's volumes"}, "ground_state": {"method": "r²SCAN+rVV10", "program": "dft", "energy_above_hull_meV_per_atom": 35, "magnetic_order": "none"}, "notes_on_the_results": {"notes": ["By Löwdin's projections, Pb1's p orbital along the axis of Vzz holds 0.53 electrons, and the two across it 0.52 each on average; Pb2's p orbital along the axis of Vzz holds 0.52 electrons, and the two across it 0.51 each on average. These counts move charge from anions to cations, so they compare only between sites with like neighbours, and to about 0.03 electron. In our tests an imbalance of under 0.2 electron followed the gradient poorly.", "Where the asymmetry is near 1, Vzz's sign and axis say little."]}, "run_times": {"this_property": ["r²SCAN+rVV10 single point with electric field gradients (8 atoms, 144 k-points): 16 s on 4 vCPUs (AMD EPYC).", "r²SCAN+rVV10 single point (8 atoms, 144 k-points): 17 s on 4 vCPUs (AMD EPYC).", "Together these used 2.2 vCPU-minutes."]}}